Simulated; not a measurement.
{"material": "amorphous Sc₀.₈Y₀.₂O₁.₅ on SiGe₃", "family": "amorphous insulators on silicon, germanium and other cubic channels", "design": {"channel": "SiGe3", "host": "Sc", "guest": "Y", "share": 0.2, "nitrogen": 0}, "what": "one periodic stack of amorphous Sc₀.₈Y₀.₂O₁.₅ and SiGe₃(001), with two interfaces", "formula": "Sc40Y10Ge64O91Si24", "method": "A stack is periodic, with two abrupt interfaces on SiGe₃(001), and has no native oxide, interlayer, hydrogen or fixed charge. The insulator has just enough extra anions to take the electrons of the faces' cut bonds. The channel is an unstrained, ordered cell of eight atoms, and not a random alloy. The insulator was melted and quenched between the faces by the learned potential PET-MAD, with every mass set to 25 u, under restraints that keep the channel whole, its back bonds free of anions, the anions apart and the film unpolarised. Then r²SCAN relaxed it for up to about eight steps at one k-point, with the channel's inner planes held, and lined up the two sides by the potentials at their atoms. The insulator's edges are medians over 6 cells of the glass alone, which PET-MAD quenched and r²SCAN relaxed. They are from PBE0 with 1/ε∞ of exact exchange, in one snapshot of PET-MAD's zero-point and 300 K vibrations. The channel's edges are HSE06's at r²SCAN's lattice, with the valence edge raised as spin–orbit coupling raises r²SCAN's. The code is our DFT code, but for the channel's lattice and spin–orbit shift and the glass's ε∞, which are VASP's.", "check_against_measurements": {"summary": "This method failed its check, against internal photoemission from one group on 12 channels and photoemission from seven groups on silicon. Between channels, a change in the insulator's conduction edge over the channel's valence edge was 0.68 eV off (root mean square), where 0.5 was allowed and predicting no change gives 0.70. A change of insulator was 0.69 eV off for electrons, against 0.64, and 0.87 for holes, against 0.92. Without silica, both were about twice as far off as predicting no change. Against internal photoemission, the conduction edges of insulators other than silica lay 0.5 eV too low on silicon, on average, and 0.5 eV too high on germanium. Barriers for holes were 0.7 eV too high on average, and Al₂O₃'s and HfO₂'s on silicon 0.9 to 2.3 eV too high. Nine of the alloy channels weren't compared, SiGe among them. The channel's gap, which the barrier for electrons subtracts, is unchecked, as are the density, the permittivity and the bonds.", "properties": {}}, "caveats": ["The potential feels no long-range field, and it sets where the ions near the interface end up, and so the interface's dipole. Melting eight pairs again in r²SCAN moved their mean barriers by up to 0.7 eV, and the standard errors leave that out.", "A stack has a gap if r²SCAN gives it over 0.3 eV at its one k-point. The others are averaged in, and the mean is unsound if they are the majority.", "By our own rule, a cell is partly crystallised if its cations' strongest Bragg peak is over half a perfect crystal's. Glassy ones have 0.15 to 0.4 of it, and some lie between.", "The hybrid's gaps of these glasses can miss those of real films by about 2 eV either way. Silica's is 9.9 eV against a measured 8.9 (Afanas'ev and Stesmans, 2000)."], "this_stack": {"electron_barrier_ev": 3.198, "hole_barrier_ev": 1.939, "r2scan_gap_at_one_k_point_ev": 0.392}, "mean_of_all_stacks": {"electron_barrier_ev": 2.352, "hole_barrier_ev": 2.785, "percent_with_a_gap": 90.0}, "partly_crystallised": false, "strongest_bragg_peak_of_the_cations": 0.416, "mean_atom_of_the_channel_faces": {"bonds_to_insulator_anions": 1.875, "bonds_to_insulator_cations": 0.0, "bonds_along_the_face": 0.125, "share_with_under_four_bonds": 0.0}, "largest_force_left_ev_angstrom": 0.658, "quench_ps": 13.8, "structure_from_learned_potential": {"lattice_angstrom": [[11.229, 0.0, 0.0], [0.0, 11.229, 0.0], [0.0, 0.0, 31.832]], "sites_fractional": [["Ge", 0.9461, 0.9617, 0.4382], ["Ge", 0.2744, 0.2923, 0.4477], ["Ge", 0.9764, 0.5096, 0.4438], ["Ge", 0.2435, 0.7779, 0.4351], ["Ge", 0.4874, 0.9663, 0.4423], ["Ge", 0.7691, 0.286, 0.4419], ["Ge", 0.4869, 0.506, 0.4395], ["Ge", 0.7867, 0.7998, 0.4335], ["Ge", 0.374, 0.1308, 0.4039], ["Ge", 0.3596, 0.6267, 0.3952], ["Ge", 0.8672, 0.1308, 0.3983], ["Ge", 0.8687, 0.6319, 0.3938], ["Si", 0.1257, 0.3904, 0.4014], ["Si", 0.1113, 0.8926, 0.3931], ["Si", 0.6261, 0.3884, 0.3969], ["Si", 0.6261, 0.8792, 0.3926], ["Si", 0.2515, 0.008, 0.3548], ["Si", 0.2439, 0.4981, 0.3528], ["Si", 0.7487, 0.0052, 0.3523], ["Si", 0.7482, 0.5025, 0.3522], ["Ge", 0.0058, 0.2541, 0.3564], ["Ge", 0.003, 0.7517, 0.3516], ["Ge", 0.5031, 0.2509, 0.3562], ["Ge", 0.4984, 0.7485, 0.3532], ["Ge", 0.1264, 0.1236, 0.3087], ["Ge", 0.3736, 0.3764, 0.3087], ["Ge", 0.1264, 0.6236, 0.3087], ["Ge", 0.3736, 0.8764, 0.3087], ["Ge", 0.6264, 0.1236, 0.3087], ["Ge", 0.8736, 0.3764, 0.3087], ["Ge", 0.6264, 0.6236, 0.3087], ["Ge", 0.8736, 0.8764, 0.3087], ["Ge", 0.0014, 0.9986, 0.2636], ["Ge", 0.2486, 0.2514, 0.2636], ["Ge", 0.0014, 0.4986, 0.2636], ["Ge", 0.2486, 0.7514, 0.2636], ["Ge", 0.5014, 0.9986, 0.2636], ["Ge", 0.7486, 0.2514, 0.2636], ["Ge", 0.5014, 0.4986, 0.2636], ["Ge", 0.7486, 0.7514, 0.2636], ["Ge", 0.3736, 0.1236, 0.2195], ["Ge", 0.3736, 0.6236, 0.2195], ["Ge", 0.8736, 0.1236, 0.2195], ["Ge", 0.8736, 0.6236, 0.2195], ["Si", 0.1264, 0.3764, 0.2195], ["Si", 0.1264, 0.8764, 0.2195], ["Si", 0.6264, 0.3764, 0.2195], ["Si", 0.6264, 0.8764, 0.2195], ["Si", 0.2486, 0.9986, 0.1764], ["Si", 0.2486, 0.4986, 0.1764], ["Si", 0.7486, 0.9986, 0.1764], ["Si", 0.7486, 0.4986, 0.1764], ["Ge", 0.0014, 0.2514, 0.1764], ["Ge", 0.0014, 0.7514, 0.1764], ["Ge", 0.5014, 0.2514, 0.1764], ["Ge", 0.5014, 0.7514, 0.1764], ["Ge", 0.1264, 0.1236, 0.1323], ["Ge", 0.3736, 0.3764, 0.1323], ["Ge", 0.1264, 0.6236, 0.1323], ["Ge", 0.3736, 0.8764, 0.1323], ["Ge", 0.6264, 0.1236, 0.1323], ["Ge", 0.8736, 0.3764, 0.1323], ["Ge", 0.6264, 0.6236, 0.1323], ["Ge", 0.8736, 0.8764, 0.1323], ["Ge", 0.0044, 0.9964, 0.0838], ["Ge", 0.2514, 0.2512, 0.0847], ["Ge", 0.0035, 0.5013, 0.0868], ["Ge", 0.2506, 0.7486, 0.0863], ["Ge", 0.505, 0.9975, 0.0871], ["Ge", 0.7526, 0.2469, 0.0876], ["Ge", 0.5042, 0.498, 0.0843], ["Ge", 0.7508, 0.7516, 0.0837], ["Ge", 0.3825, 0.1217, 0.0424], ["Ge", 0.3773, 0.6278, 0.0394], ["Ge", 0.8703, 0.1206, 0.0403], ["Ge", 0.8812, 0.6231, 0.0399], ["Si", 0.1331, 0.3874, 0.0416], ["Si", 0.1348, 0.8717, 0.0398], ["Si", 0.6368, 0.3715, 0.0429], ["Si", 0.6327, 0.8862, 0.0397], ["Si", 0.2769, 0.9819, 0.0003], ["Si", 0.2366, 0.5253, 0.9954], ["Si", 0.7311, 0.0236, 0.9924], ["Si", 0.7728, 0.4782, 0.0004], ["Ge", 0.9842, 0.2763, 0.0023], ["Ge", 0.0214, 0.7348, 0.9916], ["Ge", 0.5262, 0.2324, 0.998], ["Ge", 0.4883, 0.7806, 0.9956], ["O", 0.3775, 0.897, 0.9749], ["O", 0.1433, 0.6289, 0.976], ["Y", 0.8097, 0.393, 0.6264], ["O", 0.855, 0.9146, 0.8438], ["Sc", 0.2374, 0.1592, 0.5496], ["O", 0.549, 0.6034, 0.4753], ["O", 0.2863, 0.9902, 0.8811], ["Sc", 0.3699, 0.6855, 0.6082], ["O", 0.2414, 0.5992, 0.6488], ["O", 0.6554, 0.9834, 0.6529], ["O", 0.4967, 0.1954, 0.7577], ["O", 0.3312, 0.6734, 0.7231], ["Sc", 0.6969, 0.9455, 0.7176], ["O", 0.6564, 0.9174, 0.7827], ["O", 0.4242, 0.3248, 0.6716], ["Sc", 0.6751, 0.6663, 0.6814], ["Sc", 0.4137, 0.6076, 0.8433], ["O", 0.6675, 0.7159, 0.5604], ["Y", 0.8475, 0.2704, 0.7343], ["O", 0.92, 0.8965, 0.7452], ["Y", 0.3977, 0.5178, 0.6856], ["Sc", 0.695, 0.2506, 0.5494], ["Sc", 0.1997, 0.6123, 0.9075], ["O", 0.5069, 0.5133, 0.8899], ["O", 0.8877, 0.6675, 0.8076], ["Sc", 0.5643, 0.2331, 0.6978], ["Sc", 0.9006, 0.9051, 0.908], ["O", 0.7156, 0.0492, 0.562], ["Sc", 0.2308, 0.5849, 0.7671], ["Sc", 0.9282, 0.7604, 0.7063], ["O", 0.9952, 0.4114, 0.72], ["Sc", 0.761, 0.1242, 0.6421], ["Y", 0.584, 0.0798, 0.8138], ["O", 0.1774, 0.7756, 0.4847], ["O", 0.752, 0.7262, 0.8885], ["O", 0.7173, 0.2256, 0.4878], ["O", 0.3929, 0.3929, 0.4613], ["O", 0.1017, 0.4732, 0.7958], ["O", 0.0972, 0.9588, 0.8052], ["Y", 0.9971, 0.7788, 0.5203], ["Sc", 0.9668, 0.8287, 0.8042], ["Sc", 0.4764, 0.9234, 0.6515], ["O", 0.7639, 0.1807, 0.82], ["Sc", 0.8994, 0.057, 0.5565], ["Sc", 0.2865, 0.8494, 0.5308], ["Sc", 0.3753, 0.0409, 0.738], ["O", 0.0719, 0.6648, 0.7341], ["O", 0.7393, 0.5712, 0.6354], ["O", 0.5587, 0.608, 0.7256], ["O", 0.001, 0.4122, 0.6218], ["Sc", 0.1387, 0.1306, 0.9181], ["O", 0.8738, 0.3876, 0.9783], ["Sc", 0.1535, 0.3776, 0.8464], ["Sc", 0.3172, 0.1351, 0.8412], ["O", 0.5554, 0.9408, 0.4918], ["Sc", 0.2184, 0.7658, 0.6865], ["O", 0.1428, 0.8329, 0.5659], ["O", 0.9066, 0.8743, 0.5707], ["O", 0.5197, 0.8932, 0.7151], ["O", 0.7972, 0.9663, 0.953], ["O", 0.2902, 0.4849, 0.9503], ["O", 0.5343, 0.7071, 0.6395], ["O", 0.2462, 0.2524, 0.8889], ["O", 0.603, 0.4106, 0.8051], ["Sc", 0.0644, 0.9358, 0.6151], ["Sc", 0.6127, 0.5747, 0.5924], ["O", 0.2773, 0.4976, 0.8688], ["O", 0.7198, 0.1221, 0.7129], ["O", 0.9684, 0.967, 0.4931], ["O", 0.0088, 0.0357, 0.8927], ["O", 0.7749, 0.8114, 0.677], ["Sc", 0.1466, 0.3078, 0.7454], ["O", 0.881, 0.2428, 0.6674], ["Sc", 0.5231, 0.0377, 0.5471], ["O", 0.0759, 0.1087, 0.5707], ["O", 0.0046, 0.1756, 0.7618], ["O", 0.5609, 0.9334, 0.8674], ["Sc", 0.7463, 0.3553, 0.8339], ["O", 0.3834, 0.5071, 0.7916], ["Sc", 0.4406, 0.3362, 0.7952], ["O", 0.312, 0.2321, 0.6005], ["O", 0.1982, 0.0546, 0.968], ["O", 0.3918, 0.011, 0.801], ["Sc", 0.0217, 0.2135, 0.6278], ["Sc", 0.218, 0.8537, 0.84], ["Sc", 0.1035, 0.4643, 0.6686], ["O", 0.8855, 0.3846, 0.4571], ["O", 0.0759, 0.7523, 0.8559], ["O", 0.5307, 0.754, 0.9424], ["O", 0.5244, 0.9196, 0.5901], ["O", 0.4509, 0.5027, 0.6104], ["O", 0.2514, 0.2756, 0.8036], ["Sc", 0.4759, 0.3194, 0.6066], ["Sc", 0.9456, 0.3688, 0.9112], ["O", 0.2418, 0.4494, 0.7223], ["Y", 0.7232, 0.8691, 0.6011], ["O", 0.5591, 0.698, 0.8209], ["O", 0.3027, 0.7296, 0.8048], ["O", 0.7578, 0.7698, 0.4858], ["O", 0.3706, 0.8609, 0.4535], ["Sc", 0.4245, 0.8837, 0.9052], ["O", 0.9096, 0.0365, 0.6236], ["O", 0.1334, 0.0692, 0.6535], ["O", 0.699, 0.5488, 0.9658], ["O", 0.0544, 0.5007, 0.8964], ["O", 0.3183, 0.8331, 0.6392], ["O", 0.3236, 0.7413, 0.8879], ["O", 0.4297, 0.0853, 0.6768], ["O", 0.8295, 0.4184, 0.7844], ["O", 0.0529, 0.8348, 0.6684], ["O", 0.0321, 0.2468, 0.9502], ["O", 0.6356, 0.2546, 0.636], ["Sc", 0.3903, 0.378, 0.9079], ["O", 0.4701, 0.2916, 0.952], ["O", 0.1433, 0.2958, 0.6702], ["O", 0.2193, 0.2421, 0.4945], ["O", 0.8518, 0.2324, 0.5825], ["O", 0.2383, 0.1538, 0.7282], ["O", 0.6723, 0.4163, 0.5725], ["O", 0.982, 0.7639, 0.9384], ["O", 0.6732, 0.3731, 0.7156], ["Sc", 0.2822, 0.1875, 0.6626], ["Y", 0.9509, 0.1049, 0.828], ["Sc", 0.9546, 0.5405, 0.7634], ["O", 0.3375, 0.0201, 0.5347], ["O", 0.6311, 0.1209, 0.9786], ["Sc", 0.6777, 0.8228, 0.8383], ["Sc", 0.581, 0.7488, 0.5097], ["Y", 0.9162, 0.6305, 0.8728], ["O", 0.253, 0.9102, 0.7254], ["Y", 0.0908, 0.0144, 0.725], ["O", 0.5214, 0.2138, 0.5558], ["O", 0.467, 0.2285, 0.8466], ["O", 0.8126, 0.6125, 0.7249], ["O", 0.4065, 0.7281, 0.5467], ["Sc", 0.6778, 0.503, 0.7567], ["O", 0.0008, 0.6006, 0.486], ["Sc", 0.6301, 0.618, 0.916], ["O", 0.8099, 0.4549, 0.8828], ["O", 0.0002, 0.276, 0.8608], ["Y", 0.4645, 0.7627, 0.7622]]}, "structure_after_r2scan": {"lattice_angstrom": [[11.229, 0.0, 0.0], [0.0, 11.229, 0.0], [0.0, 0.0, 31.832]], "sites_fractional": [["Ge", 0.9505, 0.9539, 0.4389], ["Ge", 0.2752, 0.2858, 0.4486], ["Ge", 0.9767, 0.4988, 0.4452], ["Ge", 0.2471, 0.7711, 0.4339], ["Ge", 0.4905, 0.9554, 0.4447], ["Ge", 0.77, 0.2743, 0.4425], ["Ge", 0.4878, 0.4975, 0.4416], ["Ge", 0.7893, 0.7943, 0.4359], ["Ge", 0.3774, 0.1256, 0.404], ["Ge", 0.3652, 0.6213, 0.3958], ["Ge", 0.8708, 0.124, 0.3985], ["Ge", 0.8704, 0.6278, 0.3942], ["Si", 0.1272, 0.3842, 0.4007], ["Si", 0.1148, 0.8876, 0.3932], ["Si", 0.6264, 0.3816, 0.3985], ["Si", 0.629, 0.8732, 0.393], ["Si", 0.2514, 0.0062, 0.3552], ["Si", 0.2446, 0.4972, 0.3531], ["Si", 0.7484, 0.0031, 0.3527], ["Si", 0.747, 0.4992, 0.3536], ["Ge", 0.0048, 0.2519, 0.3566], ["Ge", 0.0021, 0.75, 0.3517], ["Ge", 0.5031, 0.2495, 0.3562], ["Ge", 0.4983, 0.7474, 0.3535], ["Ge", 0.1264, 0.1236, 0.3087], ["Ge", 0.3736, 0.3764, 0.3087], ["Ge", 0.1264, 0.6236, 0.3087], ["Ge", 0.3736, 0.8764, 0.3087], ["Ge", 0.6264, 0.1236, 0.3087], ["Ge", 0.8736, 0.3764, 0.3087], ["Ge", 0.6264, 0.6236, 0.3087], ["Ge", 0.8736, 0.8764, 0.3087], ["Ge", 0.0014, 0.9986, 0.2636], ["Ge", 0.2486, 0.2514, 0.2636], ["Ge", 0.0014, 0.4986, 0.2636], ["Ge", 0.2486, 0.7514, 0.2636], ["Ge", 0.5014, 0.9986, 0.2636], ["Ge", 0.7486, 0.2514, 0.2636], ["Ge", 0.5014, 0.4986, 0.2636], ["Ge", 0.7486, 0.7514, 0.2636], ["Ge", 0.3736, 0.1236, 0.2195], ["Ge", 0.3736, 0.6236, 0.2195], ["Ge", 0.8736, 0.1236, 0.2195], ["Ge", 0.8736, 0.6236, 0.2195], ["Si", 0.1264, 0.3764, 0.2195], ["Si", 0.1264, 0.8764, 0.2195], ["Si", 0.6264, 0.3764, 0.2195], ["Si", 0.6264, 0.8764, 0.2195], ["Si", 0.2486, 0.9986, 0.1764], ["Si", 0.2486, 0.4986, 0.1764], ["Si", 0.7486, 0.9986, 0.1764], ["Si", 0.7486, 0.4986, 0.1764], ["Ge", 0.0014, 0.2514, 0.1764], ["Ge", 0.0014, 0.7514, 0.1764], ["Ge", 0.5014, 0.2514, 0.1764], ["Ge", 0.5014, 0.7514, 0.1764], ["Ge", 0.1264, 0.1236, 0.1323], ["Ge", 0.3736, 0.3764, 0.1323], ["Ge", 0.1264, 0.6236, 0.1323], ["Ge", 0.3736, 0.8764, 0.1323], ["Ge", 0.6264, 0.1236, 0.1323], ["Ge", 0.8736, 0.3764, 0.1323], ["Ge", 0.6264, 0.6236, 0.1323], ["Ge", 0.8736, 0.8764, 0.1323], ["Ge", 0.0028, 0.9976, 0.0859], ["Ge", 0.2505, 0.2504, 0.0862], ["Ge", 0.0004, 0.5003, 0.0885], ["Ge", 0.2509, 0.7486, 0.0879], ["Ge", 0.5037, 0.9977, 0.0876], ["Ge", 0.7528, 0.2461, 0.0882], ["Ge", 0.5036, 0.498, 0.0858], ["Ge", 0.7489, 0.7504, 0.0851], ["Ge", 0.3775, 0.1206, 0.0432], ["Ge", 0.3739, 0.6243, 0.0415], ["Ge", 0.8693, 0.1169, 0.0411], ["Ge", 0.8735, 0.6172, 0.0421], ["Si", 0.1267, 0.3826, 0.0441], ["Si", 0.1322, 0.8736, 0.0434], ["Si", 0.6337, 0.3707, 0.0446], ["Si", 0.6297, 0.8826, 0.0407], ["Si", 0.2703, 0.9806, 0.0018], ["Si", 0.2255, 0.5239, 0.0008], ["Si", 0.7267, 0.0215, 0.9945], ["Si", 0.7697, 0.471, 0.0008], ["Ge", 0.9831, 0.2698, 0.0038], ["Ge", 0.0162, 0.7347, 0.001], ["Ge", 0.5231, 0.2329, 0.0015], ["Ge", 0.4814, 0.7765, 0.9987], ["O", 0.3704, 0.8901, 0.9794], ["O", 0.1335, 0.6286, 0.9829], ["Y", 0.7806, 0.3731, 0.6394], ["O", 0.8325, 0.9021, 0.8483], ["Sc", 0.2371, 0.1399, 0.5481], ["O", 0.5521, 0.5885, 0.4788], ["O", 0.2671, 0.9734, 0.879], ["Sc", 0.3521, 0.6673, 0.607], ["O", 0.2322, 0.5837, 0.6498], ["O", 0.6618, 0.9727, 0.6566], ["O", 0.476, 0.1874, 0.7517], ["O", 0.3221, 0.6519, 0.7259], ["Sc", 0.7078, 0.9173, 0.7169], ["O", 0.6584, 0.8868, 0.7849], ["O", 0.4237, 0.2999, 0.6681], ["Sc", 0.6383, 0.6657, 0.6832], ["Sc", 0.3849, 0.5972, 0.8476], ["O", 0.6697, 0.6971, 0.5627], ["Y", 0.8404, 0.232, 0.7382], ["O", 0.8926, 0.8723, 0.7367], ["Y", 0.3848, 0.4911, 0.6838], ["Sc", 0.7006, 0.2417, 0.5505], ["Sc", 0.1661, 0.6061, 0.9113], ["O", 0.4887, 0.5028, 0.8924], ["O", 0.9093, 0.6489, 0.8051], ["Sc", 0.558, 0.1942, 0.6935], ["Sc", 0.8932, 0.8899, 0.9108], ["O", 0.7202, 0.0386, 0.5651], ["Sc", 0.2209, 0.5593, 0.7675], ["Sc", 0.9182, 0.7266, 0.6991], ["O", 0.9924, 0.3696, 0.723], ["Sc", 0.7618, 0.101, 0.632], ["Y", 0.5939, 0.0735, 0.7973], ["O", 0.1778, 0.7582, 0.4827], ["O", 0.7361, 0.7001, 0.8865], ["O", 0.7302, 0.2099, 0.4892], ["O", 0.388, 0.3895, 0.4634], ["O", 0.0939, 0.4397, 0.7965], ["O", 0.0587, 0.913, 0.8084], ["Y", 0.0013, 0.7596, 0.5194], ["Sc", 0.9107, 0.823, 0.7978], ["Sc", 0.4763, 0.8942, 0.6518], ["O", 0.7681, 0.1673, 0.8166], ["Sc", 0.9043, 0.0354, 0.5536], ["Sc", 0.2897, 0.8336, 0.5284], ["Sc", 0.3509, 0.0397, 0.738], ["O", 0.0623, 0.6173, 0.7227], ["O", 0.6964, 0.5434, 0.6439], ["O", 0.5408, 0.5676, 0.7236], ["O", 0.9609, 0.4249, 0.6341], ["Sc", 0.1351, 0.1207, 0.9151], ["O", 0.8701, 0.3769, 0.9813], ["Sc", 0.1639, 0.3511, 0.8471], ["Sc", 0.3397, 0.1089, 0.8426], ["O", 0.5597, 0.9272, 0.4935], ["Sc", 0.2116, 0.7434, 0.6871], ["O", 0.1495, 0.8095, 0.5651], ["O", 0.9089, 0.8535, 0.5677], ["O", 0.5439, 0.8313, 0.7106], ["O", 0.7885, 0.968, 0.9538], ["O", 0.2757, 0.475, 0.9574], ["O", 0.514, 0.6946, 0.6373], ["O", 0.2643, 0.2359, 0.8904], ["O", 0.5902, 0.399, 0.7974], ["Sc", 0.0694, 0.9169, 0.6136], ["Sc", 0.5978, 0.5594, 0.5942], ["O", 0.2531, 0.4851, 0.8762], ["O", 0.6932, 0.0923, 0.7298], ["O", 0.9745, 0.9556, 0.4936], ["O", 0.007, 0.0119, 0.895], ["O", 0.7737, 0.7791, 0.668], ["Sc", 0.1355, 0.2849, 0.7517], ["O", 0.8744, 0.197, 0.6707], ["Sc", 0.5252, 0.0244, 0.5487], ["O", 0.0761, 0.0891, 0.5697], ["O", 0.0006, 0.1409, 0.7651], ["O", 0.5334, 0.9222, 0.8737], ["Sc", 0.7215, 0.3352, 0.831], ["O", 0.3545, 0.4818, 0.8001], ["Sc", 0.4312, 0.3199, 0.7927], ["O", 0.3221, 0.2037, 0.5972], ["O", 0.1999, 0.05, 0.9667], ["O", 0.402, 0.9899, 0.7963], ["Sc", 0.0105, 0.196, 0.6273], ["Sc", 0.1816, 0.8237, 0.8456], ["Sc", 0.091, 0.4517, 0.6723], ["O", 0.8828, 0.3772, 0.4568], ["O", 0.0613, 0.7182, 0.8755], ["O", 0.5175, 0.7407, 0.9464], ["O", 0.5323, 0.9059, 0.5921], ["O", 0.4345, 0.487, 0.6089], ["O", 0.2526, 0.2393, 0.8059], ["Sc", 0.478, 0.3042, 0.6033], ["Sc", 0.9362, 0.3436, 0.9111], ["O", 0.2398, 0.4168, 0.7243], ["Y", 0.7313, 0.849, 0.6019], ["O", 0.5241, 0.6965, 0.8262], ["O", 0.2697, 0.7077, 0.8077], ["O", 0.7632, 0.7607, 0.4879], ["O", 0.3707, 0.8544, 0.4553], ["Sc", 0.4, 0.8701, 0.9075], ["O", 0.9111, 0.0082, 0.6204], ["O", 0.1269, 0.0543, 0.652], ["O", 0.6988, 0.5357, 0.9643], ["O", 0.0283, 0.4862, 0.9046], ["O", 0.3101, 0.816, 0.6402], ["O", 0.3028, 0.7266, 0.8918], ["O", 0.4231, 0.0559, 0.6791], ["O", 0.8185, 0.3971, 0.7832], ["O", 0.0507, 0.8218, 0.6689], ["O", 0.029, 0.2317, 0.9528], ["O", 0.6286, 0.2229, 0.6331], ["Sc", 0.3718, 0.3775, 0.9146], ["O", 0.4681, 0.2922, 0.9558], ["O", 0.1451, 0.2914, 0.6548], ["O", 0.2161, 0.23, 0.4938], ["O", 0.8551, 0.2184, 0.5857], ["O", 0.2164, 0.1429, 0.7233], ["O", 0.6562, 0.3965, 0.5779], ["O", 0.9627, 0.7726, 0.9521], ["O", 0.686, 0.3371, 0.7074], ["Sc", 0.277, 0.1755, 0.6585], ["Y", 0.9477, 0.0826, 0.8309], ["Sc", 0.9463, 0.512, 0.7609], ["O", 0.3406, 0.0028, 0.5349], ["O", 0.6294, 0.1231, 0.9835], ["Sc", 0.6467, 0.8178, 0.8442], ["Sc", 0.5817, 0.735, 0.5129], ["Y", 0.8974, 0.6001, 0.8694], ["O", 0.2431, 0.8947, 0.7265], ["Y", 0.0771, 0.9931, 0.7178], ["O", 0.5281, 0.2001, 0.5521], ["O", 0.4882, 0.2044, 0.8388], ["O", 0.8027, 0.5949, 0.7259], ["O", 0.4098, 0.7161, 0.5466], ["Sc", 0.6755, 0.4711, 0.7473], ["O", 0.999, 0.58, 0.4896], ["Sc", 0.6116, 0.6068, 0.9175], ["O", 0.8022, 0.4192, 0.8792], ["O", 0.0227, 0.2436, 0.8669], ["Y", 0.4443, 0.757, 0.7654]]}, "definitions": "The barrier for holes is the channel's valence edge less the insulator's, and that for electrons is the insulator's conduction edge less the channel's. By our own rule, the glass's valence edge passes over one filled level for every 20 anions, which in oxides usually puts it 0.2 to 0.7 eV under the highest, and with nitrogen can put it further. Its conduction edge passes over up to as many empty levels that are spread over fewer than ten atoms.", "run_times": ["r²SCAN and HSE06 on the channel's crystal in our DFT code (8 atoms): 227 s on 16 vCPUs (AMD EPYC).", "melt, quench and vibrations of the glass with PET-MAD, 6 runs (100 atoms): 1,062 to 2,041 s each on 4 vCPUs (AMD EPYC, Intel Xeon).", "r²SCAN relaxation of the glass in our DFT code, 6 runs (100 atoms): 71 to 405 s each on 16 vCPUs (AMD EPYC, Intel Xeon).", "levels of the glass in our DFT code, once with HSE06 and twice with dielectric-dependent PBE0, 6 runs (100 atoms): 217 to 459 s each on 16 vCPUs (AMD EPYC, Intel Xeon).", "melt and quench of the insulator on the channel with PET-MAD, 10 runs (229 atoms): 816 to 1,332 s each on 16 vCPUs (AMD EPYC, Intel Xeon).", "r²SCAN relaxation of the stack in our DFT code, 10 runs (229 atoms): 188 to 735 s each on 16 vCPUs (AMD EPYC, Intel Xeon)."]}